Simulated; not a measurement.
{"formula": "Sn3As", "space_group": "Pmm2", "property": "electric field gradients and quadrupole couplings", "method": {"name": "r²SCAN+rVV10", "program": "dft", "known_error": "In our tests on 74 crystals, 83 quadrupole couplings of various elements lay typically 10% from the measured ones, and within 25% four times in five, though small ones can be far off."}, "notes": ["The gradients are for atoms at rest. Vzz is the tensor's principal value of largest size. A coupling is the size of eQVzz/h, for the isotope's tabulated quadrupole moment Q (Stone, IAEA, INDC(NDS)-0833, 2021). A site's number counts its element's sites in the structure's order.", "Spin–orbit coupling is left out, which can move the gradients at and beside Sn. In our tests it moved some heavy elements' by next to nothing, and Bi's in Bi₂Se₃ by over half."], "caution": "Some of these results are doubtful; see the notes after them.", "structure": {"cell": {"a": 4.122, "b": 5.76, "c": 4.453}, "sites": [["Sn", "1a", 0, 0, 0], ["Sn", "1b", 0, 0.5, 0.1579], ["Sn", "1c", 0.5, 0, 0.515], ["As", "1d", 0.5, 0.5, 0.5575]], "relaxed_in": "r²SCAN+rVV10", "starting_structure": "a calculated one from the Alexandria database"}, "values": {"sites": {"Sn1": {"Vzz_1e21_V_per_m2": 5.34, "asymmetry": 0.28}, "Sn2": {"Vzz_1e21_V_per_m2": -3.91, "asymmetry": 0.01}, "Sn3": {"Vzz_1e21_V_per_m2": 7.71, "asymmetry": 0.71}, "As": {"Vzz_1e21_V_per_m2": 2.87, "asymmetry": 0.64, "Vzz_axis": "along b (towards a neighbouring Sn)", "isotope": "75As", "quadrupole_coupling_size_MHz": 21.6, "highest_NQR_line_MHz": 11.5}}}, "ground_state": {"method": "r²SCAN+rVV10", "program": "dft", "energy_above_hull_meV_per_atom": 84, "magnetic_order": "none"}, "notes_on_the_results": {"notes": ["By Löwdin's projections, As's p orbital along the axis of Vzz holds 1.15 electrons, and the two across it 1.21 each on average. These counts move charge from anions to cations, so they compare only between sites with like neighbours, and to about 0.03 electron. In our tests an imbalance of under 0.2 electron followed the gradient poorly.", "At Sn1, Sn2 and Sn3, a coarser mesh of k-points may change the gradient by up to a quarter, or by 0.04 × 10²¹ V/m² where it is small."]}, "run_times": {"this_property": ["r²SCAN+rVV10 single point with electric field gradients, 2 runs (4 atoms): 29 s (3,640 k-points) and 66 s (9,520 k-points) on 16 vCPUs (Intel Xeon).", "r²SCAN+rVV10 single point (4 atoms, 1,920 k-points): 16 s on 16 vCPUs (Intel Xeon).", "Together these used 30 vCPU-minutes."]}}